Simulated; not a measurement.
{"formula": "BaZnSi", "space_group": "Pmmm", "property": "band gap", "method": {"name": "HSE06, without phonons or spin–orbit coupling", "program": "dft", "known_error": "In our tests HSE06 closed several narrow gaps, of up to 0.3 eV, and an optical one of 0.75 eV. A zero can also be false where the real crystal has a lower symmetry."}, "values": {"band_gap_eV": 0.0}, "structure": {"cell": {"a": 4.307, "b": 4.958, "c": 7.524}, "sites": [["Ba", "1a", 0, 0, 0], ["Ba", "1d", 0.5, 0, 0.5], ["Zn", "2r", 0, 0.5, 0.3257], ["Si", "2t", 0.5, 0.5, 0.1618]], "relaxed_in": "r²SCAN", "starting_structure": "a calculated one from the Alexandria database"}, "ground_state": {"method": "r²SCAN", "program": "dft", "energy_above_hull_meV_per_atom": 43, "band_gap_eV": 0.0, "magnetic_order": "none"}, "notes_on_the_results": {"notes": ["The remaining notes are on the crystal's structure and ground state.", "The crystal lies 43 meV per atom above another structure of this formula, a measured one (COD 1527803) in space group P6_3/mmc."]}, "run_times": {"this_property": ["HSE06 single point with band energies (6 atoms, 108 k-points, bands at 10 k-points): 11 s on 16 vCPUs (AMD EPYC)."]}}